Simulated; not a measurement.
{"formula": "NbN", "space_group": "P6_3/mmc", "property": "electric field gradients and quadrupole couplings", "method": {"name": "r²SCAN", "program": "dft", "known_error": "In our tests on 74 crystals, 83 quadrupole couplings of various elements lay typically 10% from the measured ones, and within 25% four times in five, though small ones can be far off."}, "notes": ["The gradients are for atoms at rest. Vzz is the tensor's principal value of largest size. A coupling is the size of eQVzz/h, for the isotope's tabulated quadrupole moment Q (Stone, IAEA, INDC(NDS)-0833, 2021).", "The remaining notes are on the crystal's structure and ground state.", "A real form can lie above another if it is made at high pressure or temperature. DFT can also misrank two forms, as r²SCAN puts rutile above anatase, and hcp Co above bcc."], "caution": "Some of these results are doubtful; see the notes after them.", "values": {"sites": {"Nb": {"Vzz_1e21_V_per_m2": 3.24, "asymmetry": 0.0, "Vzz_axis": "along c", "isotope": "93Nb", "quadrupole_coupling_size_MHz": 25.1, "highest_NQR_line_MHz": 4.18}, "N": {"Vzz_1e21_V_per_m2": -0.75, "asymmetry": 0.0, "isotope": "14N", "quadrupole_coupling_size_MHz": 0.372, "highest_NQR_line_MHz": 0.279}}}, "structure": {"cell": {"a": 2.97, "c": 5.58}, "sites": [["Nb", "2c", "1/3", "2/3", 0.25], ["N", "2a", 0, 0, 0]], "relaxed_in": "r²SCAN", "starting_structure": "a measured one from the Crystallography Open Database"}, "ground_state": {"method": "r²SCAN", "program": "dft", "energy_above_hull_meV_per_atom": 27, "magnetic_order": "none"}, "notes_on_the_results": {"notes": ["By Löwdin's projections, Nb's d orbitals hold 3.91 electrons, and dxy + dx²−y² − (dxz + dyz)/2 − dz² is +0.20, with z along the axis of Vzz. These counts move charge from anions to cations, so they compare only between sites with like neighbours, and to about 0.03 electron. A positive imbalance makes Vzz more positive, but uneven p orbitals, which aren't counted, often outweigh it.", "At N, a coarser mesh of k-points may change the gradient by up to a quarter, or by 0.04 × 10²¹ V/m² where it is small.", "The remaining notes are on the crystal's structure and ground state.", "The crystal lies 27 meV per atom above another structure of this formula, one built by analogy with a form of TaN, in space group P-62m."]}, "run_times": {"this_property": ["r²SCAN single point with electric field gradients (4 atoms, 28,880 k-points): 11 s on 16 vCPUs (AMD EPYC).", "r²SCAN single point with electric field gradients (4 atoms, 10,935 k-points): 11 s on 4 vCPUs (AMD EPYC).", "r²SCAN single point (4 atoms, 5,808 k-points): 12 s on 4 vCPUs (Intel Xeon).", "Together these used 4.5 vCPU-minutes."]}}